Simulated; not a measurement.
{"formula": "Ba3WO6", "space_group": "R-3", "property": "band gap under pressure", "method": {"name": "r²SCAN, from cells of slightly less and more volume with the shape and atoms relaxed, at 0 K", "program": "dft", "known_error": "In our tests of r²SCAN on nine mostly stiff crystals without moments, the gap's dE/d ln V was on average 1.0 eV from the measured one and its dE/dP 7 meV per GPa, though a soft crystal's error per GPa can be many times that."}, "notes": ["The slopes leave out spin–orbit coupling, which can change them.", "The remaining notes are on the crystal's structure and ground state.", "In a wide-gap oxide of Ti, V, Nb, Ta, Mo or W, the gap in r²SCAN is typically 0 to 15% below the measured edge of absorption, by our tests."], "structure": {"cell": {"a": 10.314, "c": 12.033}, "sites": [["Ba", "18f", 0.0392, 0.269, 0.2076], ["W", "3a", 0, 0, 0], ["W", "3b", 0, 0, 0.5], ["O", "18f", 0.0245, 0.1633, 0.9059], ["O", "18f", 0.0229, 0.1674, 0.4105]], "relaxed_in": "r²SCAN", "starting_structure": "a calculated one from the Alexandria database"}, "values": {"gap_slope_with_pressure_meV_per_GPa": 17.9, "gap_slope_with_log_volume_eV": -1.58, "least_direct_gap_slope_with_log_volume_eV": -1.74, "hydrostatic_bulk_modulus_GPa": 87.9}, "ground_state": {"method": "r²SCAN", "program": "dft", "energy_above_hull_meV_per_atom": 66, "band_gap_eV": 3.44, "band_gap_with_spin_orbit_eV": 3.4, "magnetic_order": "none"}, "notes_on_the_results": {"notes": ["With 2% less and more volume (steps of 0.02 in ln V), and the shape and atoms relaxed, the pressure changes by +1.84 and −1.67 GPa, which is a bulk modulus of 87.9 GPa. Each 1% of volume changes a by 0.31% and c by 0.38%.", "The r²SCAN gap changes by +31 meV when squeezed and by −32 meV when stretched, so dE/d ln V is −1.58 eV and dE/dP is 17.9 meV per GPa.", "The least direct gap changes by +34 meV when squeezed and by −35 meV when stretched, so its dE/d ln V is −1.74 eV and its dE/dP is 19.8 meV per GPa.", "The remaining notes are on the crystal's structure and ground state.", "The crystal lies 66 meV per atom above another structure of this formula, one built by analogy with a form of Sr₃WO₆, in space group P1."]}, "run_times": {"this_property": ["r²SCAN relaxation in a fixed cell, 5 runs (20 atoms, 108 k-points): from 7 s (1 step) to 16 s (4 steps) on 16 vCPUs (AMD EPYC), summing to 60 s.", "r²SCAN single point with band energies, 3 runs (20 atoms, 32 k-points, bands at 30 k-points): 6 to 9 s each on 16 vCPUs (AMD EPYC), summing to 22 s.", "Together these used 22 vCPU-minutes."]}}